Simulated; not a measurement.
{"what": "Modifying a surface, as before an etch: O replaced by S, on bare rutile SnO₂(110)", "coverage": "4 exchanges in the cell, which is 3.1 per nm², or 2/3 for each (1×1) cell of the unreconstructed face", "series": "The coverage changes, through 1, 2, 3, 4, 6 and 9 in the cell.", "method": "Plane-wave PAW DFT in our DFT code, with a smooth cutoff centred on 570 eV, a Γ-centred 2×2 mesh, a dipole correction, and Gaussian smearing of 0.02 eV, extrapolated to zero. Slabs and gases were relaxed in r²SCAN+rVV10. RPBE, rev-vdW-DF2 and HSE06 are single points on the r²SCAN+rVV10 structures and lattice, and of those only rev-vdW-DF2 has dispersion. The cell keeps the untreated lattice, so a modified layer can be strained. Energies have no zero-point, thermal or spin–orbit terms, and none is a barrier. Each slab's energy had a search for lower electronic states, spin-polarised ones included (a lighter one in HSE06). Each gas is the lowest of a few shapes, in each functional's own lowest spin, which needn't be the measured ground state.", "starting_surface": "Sn₄₈O₉₆, over 128.8 Å². The slab was cut from the bulk crystal, with 4 trilayers, of which the lowest 2 are held. Its back is bare and relaxed. Binding on this face changes with the number of layers. On the bare slab, split water is bound about 0.1 eV (6%) more weakly than with five or six.", "search": "Basin hopping with short anneals, on the learned potentials PET-MAD-XS and PET-MAD-S (1.6), which have no spin, tried 6,468 structures, with the added atoms on the surface, in its bonds and beneath it. The lowest structures at a lower coverage (repeated at other sites) were also tried here, first on a learned potential. The surface's own atoms could move, but none was added or lost beyond the exchange, which fixes only the net composition. A structure didn't count if a molecule had come off, if two like added atoms had bonded, if one lay among the held atoms, or if it stood over 6 Å above the starting top. DFT calculated 16 of them and relaxed 16, with PET-MAD-S choosing the optimiser's steps. The lowest in this cell needn't be the real surface's form, nor one that it can reach.", "known_errors": "This surface's values haven't been checked against measurements. On elemental metals, r²SCAN+rVV10 overbound 14 measured adatoms by a mean 12% of their bonds (0.41 eV), and RPBE erred by 5%. Against nine measured enthalpies of reactions among main-group gases, the bare electronic energies were off by a mean 2% (0.16 eV) in r²SCAN+rVV10, 8% in RPBE, 5% in rev-vdW-DF2 and 2% in HSE06. Against four of tungsten's fluorides, which also lack spin–orbit coupling, r²SCAN+rVV10 overbound by a mean 7% (0.9 eV). Removal energies haven't been checked against measurements, and aren't etch rates. They can jump by several eV between coverages, with how well the hole heals. Of about 1,600 whose remaining atoms another calculation also reached, a fifth were over 10% lower with the rest in its lowest known form. RPBE's removal energies can be far below the others'. In one test each on Si, TiN and HfO₂, relaxing the slabs in RPBE at its own volume raised them by 1, 5 and 19% (up to 0.65 eV), which closed under a fifth of that difference. A second search, twice as hard and from another seed, ended over 0.05 eV a cell above or below the first in 3 of 78 plain overlayers, and in 33 of 76 rebuilt layers. Those 33 differed by a median 3% of the mean reaction energy (0.04 eV), and four by over 10%. On the same structures and one k-point, VASP differed from our DFT code by a mean 0.7% in both 173 reaction energies (0.01 eV) and 100 removal energies (0.03 eV).", "lowest_structure_in_r²SCAN+rVV10": "The added atoms lie on the surface, and break none of its back bonds.", "reaction_energies_eV (negative is downhill)": [{"reaction": "O(surface) + H₂S(g) → S(surface) + H₂O(g)", "mean_from_the_starting_surface": {"r²SCAN+rVV10": -0.55, "RPBE": -0.4, "rev-vdW-DF2": -0.58, "HSE06": -0.56}, "methods_on_its_sign": "they agree", "mean_from_3_to_4_in_the_cell": {"r²SCAN+rVV10": -0.31, "RPBE": -0.21, "rev-vdW-DF2": -0.48, "HSE06": -0.18}}, {"reaction": "O(surface) + 1/2 S₂(g) → S(surface) + 1/2 O₂(g)", "mean_from_the_starting_surface": {"r²SCAN+rVV10": 1.12, "RPBE": 1.19, "rev-vdW-DF2": 1.07, "HSE06": 1.12}, "methods_on_its_sign": "they agree"}], "the_modified_layer": {"about": "All in r²SCAN+rVV10, as means over each group. For the surface's own atoms, two numbers are the values before and after the modification. Bonds are judged by distance. A back bond joins two of the starting surface's atoms, other than H and terminal groups, and counts as broken once it's 25% longer or another atom has gone into it. ICOHP (more negative for a stronger covalent bond, and not a bond energy) and the bond order ICOBI come from our DFT code's own, still provisional projection, and compare only between bonds of the same elements. Bader's charges are left out where their basins are in doubt. Löwdin's depend on the projection, and show only trends.", "added_atoms": [{"atoms": "3 S, bonded to 3 Sn", "height_over_those_Å": 1.52, "Bader_charge_e": -0.84, "Löwdin_charge_e": -0.33, "S–Sn": {"length_Å": 2.573, "range_Å": [2.42, 2.86], "ICOHP_eV": -3.87, "ICOBI": 0.61}}, {"atoms": "1 S, bonded to 2 Sn", "height_over_those_Å": 1.76, "Bader_charge_e": -0.85, "Löwdin_charge_e": -0.41, "S–Sn": {"length_Å": 2.396, "ICOHP_eV": -5.49, "ICOBI": 0.81}}], "lowest_and_highest_added_atom_over_the_starting_top_Å": [-0.22, 0.61], "mean_distance_to_the_nearest_like_added_atom_Å": {"S": 4.24}, "the_surface's_atoms": [{"atoms": "7 Sn, bonded to 1 S of the added atoms", "rise_Å": -0.02, "Bader_charge_e": [2.56, 2.4], "change_of_Löwdin_charge_e": -0.18, "back_bonds_an_atom": {"before": 5.7, "kept": 4.9, "lost_in_the_exchange": 0.9}, "kept_back_bonds": {"to": "O", "length_Å": [2.086, 2.088], "ICOHP_eV": [-4.5, -4.4], "ICOBI": [0.49, 0.482]}}, {"atoms": "2 Sn, bonded to 2 S of the added atoms", "rise_Å": 0.03, "Bader_charge_e": [2.55, 2.31], "change_of_Löwdin_charge_e": -0.28, "back_bonds_an_atom": {"before": 5.5, "kept": 4.0, "lost_in_the_exchange": 1.5}, "kept_back_bonds": {"to": "O", "length_Å": [2.067, 2.065], "ICOHP_eV": [-4.71, -4.55], "ICOBI": [0.525, 0.505]}}], "broken_back_bonds_in_the_cell": 0}, "levels_eV": {"about": "The edges are the highest filled and lowest empty levels on the mesh, from the vacuum over the top face. The whole slab's are often states of its untreated back, so the upper half's take only levels with a third or more of their weight above about the starting slab's middle, and can jump by 1 eV or more as a level crosses that share. They are a thin slab's, which may be surface states, and aren't the bulk's ionisation energy or electron affinity.", "edges": {"r²SCAN+rVV10": {"before": {"whole_slab": [-7.85, -6.41], "upper_half": [-7.85, -6.41]}, "after": {"whole_slab": [-6.98, -6.1], "upper_half": [-6.98, -5.56]}}, "HSE06": {"before": {"whole_slab": [-8.66, -6.23], "upper_half": [-8.66, -6.23]}, "after": {"whole_slab": [-7.46, -5.87], "upper_half": [-7.46, -5.87]}}}, "rise_of_the_vacuum_level_over_the_held_atoms'_potential": {"r²SCAN+rVV10": -0.24, "RPBE": -0.19, "rev-vdW-DF2": -0.29, "HSE06": -0.29}}, "other_structures": {"others_that_r²SCAN+rVV10_relaxed_to_within_0.01_to_0.2_eV_a_cell": 10, "some_with_other_sites_or_bonds (which needn't be the next lowest)": [{"r²SCAN+rVV10_energy_above_this_one_eV_a_cell": 0.01, "added_atoms": "3 S bonded to 2 Sn; 1 S bonded to 3 Sn. Broken bonds of the surface's own: 0."}, {"r²SCAN+rVV10_energy_above_this_one_eV_a_cell": 1.3, "added_atoms": "3 S bonded to 2 Sn; 1 S bonded to 1 O and 2 Sn. Broken bonds of the surface's own: 2. New ones: 1."}]}, "structure": {"about": "Relaxed in r²SCAN+rVV10, in Cartesian Å, and without its 102 deepest atoms.", "cell": [[11.709, 0.0, 0.0], [4.018, 10.997, 0.0], [0.0, 0.0, 32.0]], "added": ["S 13.10 9.16 15.50", "S 3.07 1.18 15.25", "S 8.46 4.61 15.24", "S 7.81 8.26 14.66"], "others": ["O 10.62 7.14 14.88", "O 5.30 3.64 14.86", "O 4.12 10.91 14.86", "O 11.76 2.73 13.78", "O 2.70 4.48 13.77", "O 9.16 0.96 13.77", "Sn 14.37 10.18 13.74", "O 10.47 10.07 13.74", "Sn 11.72 8.30 13.73", "O 5.30 6.32 13.69", "Sn 9.30 6.37 13.66", "Sn 3.98 2.80 13.65", "Sn 6.52 4.55 13.62", "Sn 1.22 0.93 13.61", "O 3.80 8.38 13.45", "Sn 8.39 10.40 13.43", "O 12.99 6.55 13.42", "Sn 9.64 2.95 13.40", "Sn 5.80 8.32 13.32", "Sn 3.30 6.40 13.29", "Sn 12.44 4.58 13.25", "Sn 7.20 0.88 13.22", "O 5.21 1.22 13.12", "O 7.60 2.85 13.06", "O 10.47 4.80 13.05", "O 6.36 10.25 13.02", "O 7.78 5.67 12.34", "O 12.98 9.33 12.34", "O 2.50 2.02 12.31", "O 10.38 7.52 12.27", "O 11.53 0.14 12.25", "O 5.08 3.89 12.22", "O 8.58 10.05 11.40", "O 9.81 2.71 11.36", "O 5.97 8.14 11.34", "O 3.34 6.37 11.31", "O 12.52 4.50 11.28", "O 7.26 0.77 11.25"]}, "beyond_DFT": {"method": "The RPA is exact exchange and the random-phase approximation's correlation on PBEsol's orbitals, in our DFT code, as single points without spin on the r²SCAN+rVV10 structures, and rSE adds renormalised single excitations. The slabs have one shifted k-point, or 2×2 where that needed a large correction, and 10 Å or more of vacuum, and the response a cutoff of 200 eV, with our DFT code's own corrections for the mesh and that cutoff. A 2×2 mesh moved three such energies by at most 2%, and six with large corrections by 1 to 22% (about 0.02 eV at most). 400 eV moved three on Si(100) by about 1%. These values haven't been checked against measurements.", "k_mesh": "1×1", "reaction": "O(surface) + H₂S(g) → S(surface) + H₂O(g)", "mean_from_the_starting_surface_eV": {"RPA": -0.52, "RPA+rSE": -0.3}}, "run_times": ["r²SCAN+rVV10 relaxation of the starting surface in our DFT code, with other functionals' single points (144 atoms): 1,096 s on 16 vCPUs (AMD EPYC).", "r²SCAN+rVV10 relaxations of a gas in our DFT code, with other functionals' single points, 4 runs (2 to 3 atoms): 143 to 800 s each on 8 vCPUs (AMD EPYC).", "relaxations with the treatment undone, on the learned potential PET-MAD-S (1.6): 226 s on 16 vCPUs (AMD EPYC).", "HSE06 single points in our DFT code, from r²SCAN+rVV10's states (144 atoms): 2,772 s on 32 vCPUs (AMD EPYC 9755).", "basin hopping on the learned potentials PET-MAD-XS and PET-MAD-S (1.6), 2 runs (144 atoms): 1,272 to 1,617 s each on 16 vCPUs (AMD EPYC, Intel Xeon).", "r²SCAN+rVV10 relaxations of a coverage's candidates in our DFT code, with other functionals' single points (144 atoms): 9,621 s on 16 vCPUs (Intel Xeon).", "relaxations with a learned potential, and not DFT, 2 runs (144 atoms): 3 s each on one shared H100.", "HSE06 single points in our DFT code, from r²SCAN+rVV10's states (144 atoms): 56 s on one H100.", "the RPA on PBEsol's orbitals, in our DFT code, 4 runs (3 to 144 atoms): 13 to 77 s each on one H100."]}